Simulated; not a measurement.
{"film": "amorphous In–Ga–Zn oxide (In:Ga:Zn = 3:1:2)", "defect": "one added H", "method": "Plane-wave PAW DFT in VASP 6.6.1, with the potentials In_d, Ga_d_GW, Zn, O and H, at 450 eV, in a periodic amorphous cell of about 72 metal atoms, made self-consistent at the one k-point (¼, ¼, ¼). Each run begins with a rough one in PBEsol, which in a charged cell gives a BRMIX warning, as it starts from neutral atoms. Every run is a single point at a structure that r²SCAN relaxed in our DFT code, in a cell that a learned potential had quenched. A defect's structure is a minimum from a search about one site. It needn't be the lowest there, nor its charge the stable one. The cell has one defect for about 100 O, and a uniform background cancels any charge. Its O are matched to the perfect film's by the least movement, which also names any vacant site, and a distance from the defect is from the nearest of that site and its H. r²SCAN and LAK are meta-GGAs, and HSE06 is a screened hybrid. A quadrupole coupling, as NMR sees it, is C_Q = eQV_zz/h, where V_zz is the largest principal value in size of the electric field gradient at the nucleus, with the atoms at rest and no spin. η is that tensor's asymmetry, from 0 to 1, and near 1 the sign of C_Q means little. Q is 2.85783 for ²H, −25.58 for ¹⁷O, 772 for ¹¹⁵In, 107 for ⁷¹Ga and 122 for ⁶⁷Zn, in mb (Pyykkö, Mol. Phys. 116, 1328, 2018), the last good to 8%. The cores are frozen, so their polarisation is left out. The atoms described are any H, any hydroxyl's O, the nearest metal to any H on metal and, where electrons are trapped, the nearby metal or pair of metals whose spheres gain most s electrons in r²SCAN. Beside an H, those must also match the metals that hold the electrons in our DFT code. If that leaves no O or no metal, the most changed one is added, which is that within 4 Å whose 1s level the defect moves most, up or down. In, Ga and Zn count as bonded to O within 2.65, 2.35 and 2.5 Å, and to H within 2.45, 2.2 and 2.25, and H to O within 1.3.", "film's_making": "The film is modelled by 7 cubic, periodic and stoichiometric cells of 168 atoms, with no surface and no hydrogen of their own. A learned potential cooled each from a melt, at 10 K/ps from 1,900 to 700 K, at no pressure. 1 more of this film's cells was dropped for beginning to crystallise. r²SCAN relaxed the cells to zero pressure, though a cube keeps a shear stress of about 1 GPa, and aged them: it put a vacancy (neutral, and +2) or a proton at each O, or a hydride beside each metal atom, relaxed, undid that and relaxed again, and kept any form that was over 0.04 eV lower with no O–O or metal–metal bond. A wider search can still find lower ones. A sputtered or ALD film isn't made so, and its structure may differ.", "known_errors": "Against PySCF's r²SCAN with all electrons in 11 small molecules, the gradients at In, Ga and Zn were on average 10 to 12% too small with the usual potentials, and 2 to 4% with semicore ones, which free the next s and p shells. With either they were about 4% too small at O, and 3% too large at H. In four cells of amorphous InGaZnO₄, semicore potentials raised In's by 10%, Ga's by 9% and Zn's by 4%. No value here is corrected for that. In five defects' cells with the usual potentials, a cutoff of 600 eV or four k-points moved an element's in r²SCAN by under 1% on average. No larger cell was tried, and no second code has repeated a film.", "lab_check": "Against seven measured couplings of Zn, Ga and O in crystalline oxides and hydroxides, r²SCAN's median miss was 20%, which misses our bar of 15%, LAK's 20% and HSE06's 18%. r²SCAN's were 20 to 26% too small at three Ga, 43% at the one Zn, and up to 17% too large at three O. With semicore potentials, which we tried afterwards, its median miss was 18%. We found none at In or H, or in a film.", "series": "Quadrupole couplings: added H atoms in amorphous In–Ga–Zn oxide (In:Ga:Zn = 3:1:2)", "cell": {"name": "cell 3, site 135", "atoms_with_no_defect": "In36 Ga12 Zn24 O96", "side_Å": 13.04, "film's_density_g/cm³": 6.19}, "charge": "−1", "hydrogen_is": "H on metal", "atoms_within_4_Å_of_the_defect_or_described_below,_by_their_numbers_in_this_cell,_xyz_in_Å": "H 168: 0.00 0.00 0.00; In 27: 1.41 0.82 0.61; O 140: 0.10 2.14 1.93; O 166: 0.77 2.73 -0.84; O 135: -2.32 -0.83 1.79; O 114: 3.04 -0.40 -0.27; In 14: -1.43 0.86 2.60; O 123: 0.17 -2.43 1.90; O 165: 2.10 -0.40 2.36; O 124: -2.53 1.75 0.94; In 30: -0.98 3.11 0.26; O 139: -2.90 0.75 -1.94; Ga 45: -1.68 -2.50 1.99; O 77: 2.05 0.34 -2.95; Zn 64: 1.46 2.16 -2.56; In 12: -3.68 0.11 0.29; Ga 36: 1.03 -1.53 3.27; O 150: 3.06 1.96 1.31", "about_this_form": ["This form came from a search for H on metal, which usually isn't the lowest at this charge: in r²SCAN a hydroxyl beside a metal–metal bond is often lower."], "nuclei": [{"nucleus": "²H of atom 168", "is": "an H on metal", "neighbours_(and_how_many_O_each_metal_has)": "In at 1.74 Å (5 O); nearest O at 2.88 and 2.96 Å", "C_Q_MHz": {"r²SCAN": 0.056, "LAK": 0.059, "HSE06": 0.057}, "η": {"r²SCAN": 0.04, "LAK": 0.04, "HSE06": 0.05}}, {"nucleus": "¹⁷O of atom 165", "is": "the most changed O within 4 Å", "neighbours_(and_how_many_O_each_metal_has)": "Ga at 1.81 Å (4 O), In at 2.08 Å (6 O), In at 2.24 Å (5 O)", "from_the_defect_Å": 3.18, "in_the_perfect_film": "Ga at 1.82 Å (4 O), In at 2.11 Å (6 O), In at 2.15 Å (5 O)", "moved_from_there_Å": 0.07, "in_the_perfect_film_in_r²SCAN": {"C_Q_MHz": 4.42, "η": 0.23}, "C_Q_MHz": {"r²SCAN": 3.47, "LAK": 3.21, "HSE06": 3.69}, "η": {"r²SCAN": 0.48, "LAK": 0.48, "HSE06": 0.48}}, {"nucleus": "¹¹⁵In of atom 27", "is": "the nearest metal to an H on metal", "neighbours": "O at 2.13, 2.22, 2.24, 2.27 and 2.48 Å; H at 1.74 Å; nearest metal Zn at 3.16 Å", "from_the_defect_Å": 1.74, "in_the_perfect_film": "O at 2.09, 2.09, 2.15, 2.15 and 2.19 Å; nearest metal Zn at 3.11 Å", "moved_from_there_Å": 0.14, "in_the_perfect_film_in_r²SCAN": {"C_Q_MHz": 222, "η": 0.92}, "C_Q_MHz": {"r²SCAN": -453, "LAK": -446, "HSE06": -474}, "η": {"r²SCAN": 0.44, "LAK": 0.45, "HSE06": 0.44}}], "other_atoms_within_4_Å": {"columns": "the atom (and its neighbours), its distance from the defect in Å, C_Q in MHz in the perfect film in r²SCAN, the same here in r²SCAN, LAK and HSE06, and η here in r²SCAN", "rows": ["O 140 (In3Zn) 2.88 -1.92 -1.93 -1.88 -1.98 0.98", "O 166 (In3Zn, was In2Zn) 2.96 5.53 -3.43 -3.13 -3.58 0.44", "O 135 (In2Ga) 3.05 4.94 5.21 4.76 5.47 0.53", "O 114 (InGaZn2) 3.08 2.45 2.24 2.07 2.32 0.16", "In 14 (5 O) 3.09 -228 -226 -224 -238 0.21", "O 123 (InGa2) 3.09 4.63 5.17 4.80 5.35 0.16", "O 124 (In3Zn) 3.22 2.50 2.65 2.49 2.79 0.95", "In 30 (6 O) 3.27 203 259 255 273 0.79", "O 139 (In2Ga) 3.57 6.13 6.11 5.64 6.42 0.19", "Ga 45 (4 O) 3.61 -10.9 -10.4 -10.3 -10.6 0.50", "O 77 (InGaZn) 3.61 4.94 5.26 4.83 5.48 0.22", "Zn 64 (4 O) 3.66 28.8 27.6 28.2 28.1 0.49", "In 12 (6 O) 3.69 208 224 222 234 0.82", "Ga 36 (4 O) 3.75 -9.2 10.1 10.1 10.5 0.57", "O 150 (In3Zn) 3.86 -2.81 -3.43 -3.17 -3.63 0.82"]}, "run_times": ["r²SCAN ground state, with core levels and field gradients, in VASP, 2 runs (168 to 169 atoms): 530 to 687 s each on 16 vCPUs (AMD EPYC, Intel Xeon).", "LAK ground state, with core levels and field gradients, in VASP (169 atoms): 908 s on 16 vCPUs (AMD EPYC).", "HSE06 ground state, with core levels and field gradients, in VASP (169 atoms): 3,076 s on 16 vCPUs (AMD EPYC)."]}